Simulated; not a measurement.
{"formula": "Ga2Si2O7", "space_group": "P2_1/c", "property": "point defect", "of": {"defect": "interstitial H"}, "method": {"name": "DD-RSH-CAM supercell at one k-point, with the atoms held where r²SCAN left them after a search in PBEsol, and corrected for its size", "program": "VASP 6.6.1, with our DFT code for the band gap and the permittivities, and pydefect 0.10.1 for the correction", "known_error": "Hydrogen's levels were 0.13 eV from measured ones on average in eight semiconductors, though in wide gaps it came out deep where a shallow state is also seen."}, "notes": ["Charges from +1 to −1 were calculated, in a supercell of 88 atoms whose images lie 9.9 Å apart. There, at one mean-value k-point, away from Γ, VASP relaxed eleven defect structures with PBEsol, and then, with r²SCAN, the best at each charge that the defect held. A relaxation stops, often at its first step in the second functional, once it is predicted to gain under 4 meV more in the first or 8 meV in the second, and that gain is counted. One that runs out of steps may have up to 50 meV left. The size correction (after Kumagai and Oba) uses a static permittivity of 6.6 to 10.4 by axis.", "Only its likeliest places were calculated, so a lower one may have been missed. Only the nearest neighbours are listed, so longer bonds may be left out.", "In our tests on nine oxides of Zn, Cd or main-group metals, DD-RSH-CAM's gap was always wider than the measured one, by 0.7 eV on average. So this gap may be too wide, and levels may lie nearer one edge or both than is given.", "The remaining notes are on the crystal's structure and ground state.", "The gap in r²SCAN is typically 20 to 30% too narrow, by our tests."], "caution": "The crystal's structure or ground state is in some doubt; see the notes after the results.", "structure": {"cell": {"a": 4.74, "b": 9.414, "c": 5.525, "beta": 102.31}, "sites": [["Ga", "4e", 0.3486, 0.1823, 0.6462], ["Si", "4e", 0.152, 0.6014, 0.3321], ["O", "2a", 0, 0, 0], ["O", "4e", 0.1029, 0.2091, 0.3102], ["O", "4e", 0.2991, 0.5085, 0.1506], ["O", "4e", 0.4044, 0.7018, 0.502]], "relaxed_in": "r²SCAN", "starting_structure": "a calculated one from the Alexandria database"}, "values": {"host_band_gap_eV": 8.03, "stable_charges": [1, -1], "transition_levels": [{"charges": "+1/-1", "above_valence_band_eV": 6.37, "below_conduction_band_eV": 1.66}]}, "ground_state": {"method": "r²SCAN", "program": "our DFT code", "energy_above_hull_meV_per_atom": 32, "magnetic_order": "none"}, "notes_on_the_results": {"notes": ["VASP then ran DD-RSH-CAM on three of the defect's structures and on the perfect cell, with the atoms held. Those are the states that were stable in r²SCAN or might become so, and the hybrid hasn't tested any other charge. The valence-band top is the perfect cell's highest level, moved by r²SCAN's step from its k-point to the true top, and the gap of 8.0 eV is DD-RSH-CAM's by our DFT code. DD-RSH-CAM's share of exact exchange falls from 100% at short range to 33% at long range, which is the inverse of the crystal's electronic permittivity, and is half way between at 0.3 Å.", "As the Fermi level rises through the gap, the defect's charge goes from +1 to −1. (+1/−1) lies 6.37 eV above the valence-band top and 1.66 eV below the conduction-band bottom. It takes more than one electron at once (negative U), and there the charge 0 lies 0.94 eV higher.", "Counting from the valence-band top, the study from r²SCAN's energies, in HSE06's gap of 5.8 eV, has (+1/−1) at 4.72 eV. That puts (+1/−1) 1.10 eV below HSE06's conduction-band bottom.", "At a charge of +1, it has 2 O at 1.19 to 1.23 Å. At a charge of −1, it has 1 Ga at 1.54 Å.", "The remaining notes are on the crystal's structure and ground state.", "Learned potentials relaxed some other structures of this formula and put them higher, and DFT didn't calculate them, so one may still be lower."]}, "run_times": {"this_property": ["Our DFT code, r²SCAN DFPT permittivity and Born charges with their ground state (22 atoms, 40 k-points, further k-points of its own for the field's response): 37 s on 4 vCPUs (Intel Xeon 6975P-C).", "Our DFT code, RPA@r²SCAN dielectric matrix at one q-point with its ground state (22 atoms, 3 k-points, 1,005 empty bands, 150 eV screening cutoff): 20 s on 16 vCPUs (AMD EPYC).", "Our DFT code, DD-RSH-CAM single point (22 atoms, 24 k-points): 46 s on 16 vCPUs (AMD EPYC).", "Our DFT code, DD-RSH-CAM's screened stand-in single point with band energies (22 atoms, 24 k-points, bands at 3 k-points): 75 s on 16 vCPUs (AMD EPYC).", "Our DFT code, r²SCAN single point (22 atoms, 40 k-points): 8 s on 4 vCPUs (Intel Xeon 6975P-C).", "Our DFT code, HSE06 single point with band energies (22 atoms, 24 k-points, bands at 3 k-points): 76 s on 16 vCPUs (AMD EPYC).", "Our DFT code, r²SCAN single point with band energies (22 atoms, 90 k-points, bands at 4 k-points): 5 s on 16 vCPUs (AMD EPYC).", "Our DFT code, r²SCAN DFPT Γ-point phonons, permittivity and Born charges with their ground state (22 atoms, 40 k-points, further k-points of its own for the field's response): 28 s on 16 vCPUs (AMD EPYC).", "pydefect, finite-size charge corrections, 17 runs: 2 to 3 s each on 4 vCPUs, summing to 43 s.", "Its runs, timed or not, include those on the perfect crystal, and the semilocal search for the defect's structures."]}}